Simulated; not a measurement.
{"formula": "CoGaIO6", "space_group": "P-31c", "property": "magnetic ordering temperature, exchange couplings and magnons", "method": {"name": "r²SCAN fit to collinear orders' energies, with a classical Monte Carlo", "program": "The DFT code and UppASD 6.0.2", "known_error": "On insulators in our tests, it came within a quarter of the measured ordering temperature for 8 of 17, and was mostly too high."}, "notes": ["These values belong to the calculated collinear order, which may well not be the real one, and another order would have others.", "The couplings are from the energies of collinear orders, with the relaxed crystal held. 11 runs were made, in cells of up to 36 atoms. The k-meshes have 24 to 75 points.", "The model leaves out anisotropy, which can hold a collinear order against a small gain.", "The Curie–Weiss temperature is much rougher than an ordering temperature, and can have the wrong sign where couplings compete.", "A coupling's neighbours are the number of such pairs that an atom of its first site has, on average.", "With the same couplings, quantum spins S would have mean-field and Curie–Weiss temperatures (S + 1)/S times as large as these classical ones.", "The values leave out spin–orbit coupling.", "The remaining notes are on the crystal's structure and ground state.", "r²SCAN can choose the wrong magnetic order, or give one to a crystal that really has none."], "caution": "The crystal's structure or ground state is in some doubt; see the notes after the results.", "structure": {"cell": {"a": 5.022, "c": 8.902}, "sites": [["Co", "2b", 0, 0, 0], ["Ga", "2c", "1/3", "2/3", 0.25], ["I", "2d", "2/3", "1/3", 0.25], ["O", "12i", 0.0127, 0.3596, 0.6328]], "relaxed_in": "r²SCAN", "starting_structure": "a calculated one from the Alexandria database"}, "values": {"neel_temperature_K": null, "mean_field_temperature_K": null, "curie_weiss_temperature_K": -49, "model_keeps_the_order": false, "magnon_bandwidth_meV": null, "mean_spins_with_what_they_induce_μB": {"Co": 3.0}, "chief_couplings": [{"pair": "Co–Co", "distance_Å": 4.45, "neighbours": 2, "spins": "opposed", "J_meV": 0.28}, {"pair": "Co–Co", "distance_Å": 6.71, "neighbours": 6, "spins": "opposed", "J_meV": -2.2}]}, "ground_state": {"method": "r²SCAN", "program": "dft", "energy_above_hull_meV_per_atom": 86, "magnetic_order": "antiferromagnetic"}, "notes_on_the_results": {"notes": ["They are fitted to E = −Σ J e·e over pairs of unit vectors, so a positive J favours parallel spins. There are 4 couplings, out to 8.9 Å, which take in those of longer bonds. Of the couplings, 2 are too small to tell from none, and taken as none. The fit has no separate term for 2 bonds within that reach, the shortest at 6.71 Å, so their couplings are either missing or taken in by others. The fit misses the energies by 0.04 meV per spin, where those energies span 13 meV per spin.", "All of one atom's couplings add up to: Co +12.6 meV. In such a sum each counts as positive where it favours this order. In the model, parallel spins lie 13 meV per spin above this order, with the structure held.", "Cooled in UppASD, the model ends in a spiral or canted state, 0.42 meV per spin below this order. That gain is 6.3% of the cooled state's energy. In that state the Co–Co pairs at 4.45 Å that are opposed in this order have a mean cosine of +0.50.", "In a classical Monte Carlo (UppASD) the cooled state orders at 39 K, against 52 K in mean field. Since that state isn't the collinear order that was calculated, neither of its temperatures is given as a value.", "The remaining notes are on the crystal's structure and ground state.", "Without a U, the gap in r²SCAN of a compound with moments on an open d shell can be several times too narrow."]}, "run_times": {"this_property": ["r²SCAN single point, 2 runs (18 atoms, 75 k-points, spin-polarised): 23 s each on 4 vCPUs (Intel Xeon).", "r²SCAN single point, 9 runs (36 atoms, spin-polarised): from 6 s to 31 s (both of those: 24 k-points) on 16 vCPUs, summing to 2.5 min.", "UppASD, classical Heisenberg Monte Carlo temperature scan with the model's ground state (2 spins and 8 couplings per cell, supercells of some thousands of spins): 34 s on 16 vCPUs (AMD EPYC).", "Together these used 53 vCPU-minutes."]}}